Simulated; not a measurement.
{"formula": "ErSeI", "space_group": "Pmmn", "property": "Seebeck coefficient against doping and temperature", "of": {"carriers": "holes"}, "method": {"name": "Boltzmann equation at a constant relaxation time, on r²SCAN's bands with spin–orbit coupling and without rVV10", "program": "VASP 6.6.1 and BoltzTraP2 26.3.1", "known_error": "In our only tests with gaps over 1 eV in r²SCAN, on three oxides and TiCoSb, whose gaps reach 2.2 eV, it fell short of all 14 measured coefficients, typically by a third."}, "notes": ["The bands are VASP's, with its own PAW files, since our DFT code can't give spin–orbit coupling with the PAW files that we made to hold 4f in the core. So their gap without the coupling can differ from the ground state's.", "BoltzTraP2 interpolated the bands from 313 k-points that symmetry leaves distinct, and misses further points near the edges by about 1 meV.", "Each mass is that of one parabolic band with as many holes and the same conductivity or Seebeck coefficient.", "The values without an axis are for grains of all orientations side by side.", "While one sign of carrier conducts, the coefficient depends on how the relaxation time changes with energy, and not on its length. The second set of values has scattering in proportion to the density of states, which in doped crystals missed measurements by more, nearly always falling short, and sometimes had the wrong sign.", "Doping only moves the Fermi level in the static crystal's bands, which is crude at 10²¹ per cm³. Phonon drag and polarons are left out, and whether the crystal can be so doped or so heated isn't calculated.", "The remaining notes are on the crystal's structure and ground state.", "Er is calculated as trivalent, with its 4f electrons held in the core, so their moment and levels are left out. Its PAW file is pslibrary's, regenerated with an added f projector that was set by agreement with VASP.", "The gap in r²SCAN+rVV10 is usually too narrow, but the 4f levels that are left out, above all Pr's and Tb's, can really lie inside a wide gap, and make the real one narrower still.", "With spin–orbit coupling a gap in r²SCAN+rVV10 is usually too narrow, so it needn't be nearer the real one than the gap without.", "The ground state's values with spin–orbit coupling are our DFT code's without it, plus the changes that VASP finds in r²SCAN, since our DFT code can't add it with our PAW files that hold 4f electrons in the core."], "caution": "The crystal's structure or ground state is in some doubt; see the notes after the results.", "structure": {"origin_choice": 2, "cell": {"a": 4.162, "b": 5.569, "c": 8.831}, "sites": [["Er", "2a", 0.25, 0.25, 0.1246], ["Se", "2b", 0.25, 0.75, 0.0919], ["I", "2b", 0.25, 0.75, 0.6314]], "relaxed_in": "r²SCAN+rVV10", "starting_structure": "a calculated one from the Materials Project"}, "values": {"net_doping_per_cm3": [1e+18, 1e+19, 1e+20, 1e+21], "seebeck_coefficient_microvolt_per_K": {"300 K": [428, 242, 130, 56], "600 K": [599, 405, 234, 99], "900 K": [684, 487, 298, 132]}, "seebeck_coefficient_with_scattering_by_density_of_states_microvolt_per_K": {"300 K": [344, 156, 15, 25], "600 K": [466, 271, 98, 37], "900 K": [552, 355, 169, 57]}, "seebeck_coefficient_by_axis_microvolt_per_K": {"a": {"300 K": [423, 235, 113, 59], "600 K": [586, 391, 223, 104], "900 K": [679, 482, 295, 138]}, "b": {"300 K": [423, 238, 133, 51], "600 K": [597, 403, 233, 95], "900 K": [682, 485, 295, 129]}, "c": {"300 K": [460, 276, 164, 56], "600 K": [635, 439, 259, 96], "900 K": [698, 500, 306, 123]}}, "conductivity_over_relaxation_time_1e18_per_ohm_m_s": {"300 K": [0.048, 0.46, 3.4, 22], "600 K": [0.032, 0.31, 2.8, 20], "900 K": [0.024, 0.24, 2.3, 18]}, "conductivity_over_relaxation_time_by_axis_1e18_per_ohm_m_s": {"a": {"300 K": [0.076, 0.72, 5.0, 28], "600 K": [0.046, 0.45, 3.9, 26], "900 K": [0.034, 0.33, 3.1, 24]}, "b": {"300 K": [0.046, 0.43, 3.2, 21], "600 K": [0.03, 0.29, 2.6, 19], "900 K": [0.023, 0.22, 2.1, 17]}, "c": {"300 K": [0.021, 0.21, 2.1, 18], "600 K": [0.02, 0.2, 1.9, 16], "900 K": [0.017, 0.17, 1.6, 14]}}, "fermi_level_below_the_valence_band_top_eV": {"300 K": [-0.06, 0.0, 0.1, 0.24], "600 K": [-0.21, -0.09, 0.04, 0.23], "900 K": [-0.39, -0.21, -0.03, 0.2]}, "conductivity_mass_in_electron_masses": {"300 K": [0.59, 0.62, 0.83, 1.3], "600 K": [0.89, 0.9, 1.0, 1.4], "900 K": [1.2, 1.2, 1.2, 1.5]}, "seebeck_mass_in_electron_masses": {"300 K": [0.6, 0.64, 1.1, 1.9], "600 K": [1.1, 1.2, 1.4, 1.8], "900 K": [1.5, 1.5, 1.5, 1.7]}, "highest_power_factor_over_relaxation_time_1e10_W_per_m_K2_s": {"300 K": 9.7, "600 K": 23, "900 K": 33}, "doping_at_that_power_factor_per_cm3": {"300 K": 4e+20, "600 K": 5e+20, "900 K": 7e+20}, "seebeck_coefficient_at_that_power_factor_microvolt_per_K": {"300 K": 90, "600 K": 140, "900 K": 160}, "with_a_coefficient_of_at_least_100_microvolt_per_K": {"highest_power_factor_over_relaxation_time_1e10_W_per_m_K2_s": {"300 K": 9.5}, "doping_at_that_power_factor_per_cm3": {"300 K": 3e+20}, "seebeck_coefficient_at_that_power_factor_microvolt_per_K": {"300 K": 100}}, "gap_of_these_bands_eV": 2.33}, "ground_state": {"method": "r²SCAN+rVV10", "program": "our DFT code", "energy_above_hull_meV_per_atom": 0, "magnetic_order_without_4f_moments": "none"}, "notes_on_the_results": {"notes": ["The bands have a gap of 2.33 eV, against a gap of 2.56 eV without spin–orbit coupling. The 4f electrons of Er are held in the core. That leaves out their moments, which would scatter the carriers, and their levels, which may lie in the gap and trap them.", "Within 0.3 eV of their top, the valence bands have maxima at Γ (one valley), at Γ (one valley, 0.12 eV lower) and at a point near k = (0, 0.33, 0.5) (2 valleys, 0.13 eV lower). Here k is in the reciprocal axes of the conventional cell. Valleys with a barrier of under 15 meV between them count as one.", "The highest power factor is sought among the dopings of 10¹⁷ to 10²¹ per cm³ that give the coefficient the carriers' own sign, and leave the Fermi level within 0.5 eV of the gap. At 300 K its coefficient is under 100 μV/K in size, so the carriers' own conduction of heat would leave a poor thermoelectric.", "The remaining notes are on the crystal's structure and ground state.", "The ground state's band edges weren't searched for again with spin–orbit coupling, so its gap with that may be too wide."]}, "run_times": {"this_property": ["VASP, r²SCAN single point, 2 runs (6 atoms): 53 s (24 k-points, light settings) and 1.9 min (108 k-points) on 4 vCPUs (AMD EPYC).", "VASP, r²SCAN single point with band energies (6 atoms, 48 k-points, bands at 91 k-points): 4.8 min on 4 vCPUs (AMD EPYC).", "VASP, r²SCAN+SOC single point with band energies, 3 runs (6 atoms, 48 k-points): from 16 min (bands at 42 k-points) to 37 min (bands at 168 k-points) on 16 vCPUs (AMD EPYC), summing to 89 min.", "BoltzTraP2, band interpolation and Boltzmann transport (6 atoms, 8 bands, 313 irreducible k-points): 4 s on 4 vCPUs (Intel Xeon).", "BoltzTraP2, band interpolation and search for valleys (6 atoms, 8 bands, 313 irreducible k-points): 2 s on 4 vCPUs (Intel Xeon).", "Together these used 24 vCPU-hours."]}}